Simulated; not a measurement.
{"formula": "Y2ZrS5", "space_group": "Pnma", "property": "refractive index and optical absorption", "method": {"name": "r²SCAN by independent particles, moved to HSE06's gap, without excitons, local fields, phonons or spin–orbit coupling", "program": "dft", "known_error": "In our tests on 54 crystals with direct gaps over 1.2 eV, it missed the refractive index measured below the gap by 3% on average, while Abbe numbers were about a quarter too high, and absorption near the edge was often only half the measured."}, "notes": ["The onsets share the error of HSE06's gap. In our tests on 150 semiconductors to which it gave 1 to 4 eV, HSE06 missed the measured gap by 0.3 eV on average, and was up to about 1 eV too narrow in ionic ones.", "The remaining notes are on the crystal's structure and ground state.", "The gap in r²SCAN is typically 20 to 30% too narrow, by our tests."], "caution": "Some of these results are doubtful; see the notes after them.", "values": {"refractive_index_at_long_wavelengths": 2.79, "electronic_permittivity": 7.81, "refractive_index_at_589_nm": 3.04, "refractive_index_at_589_nm_by_polarisation": {"along a": 3.01, "along b": 3.11, "along c": 3.01}, "birefringence_at_long_wavelengths": 0.066, "birefringence_at_589_nm": 0.096, "abbe_number": null, "onset_of_direct_absorption_at_1_per_μm_eV": 2.54, "onset_above_band_gap_eV": 0.49, "onset_of_direct_absorption_at_10_per_μm_eV": 3.04, "direct_absorption_at_589_nm_per_μm": 0.07, "efficiency_of_an_ideal_solar_cell_0.5_μm_thick_by_direct_absorption_percent": 10.6}, "structure": {"cell": {"a": 11.599, "b": 7.752, "c": 7.267}, "sites": [["Y", "8d", 0.1791, 0.0026, 0.0201], ["Zr", "4c", 0.494, 0.25, 0.0774], ["S", "4c", 0.208, 0.25, 0.3084], ["S", "4c", 0.3186, 0.25, 0.8305], ["S", "4c", 0.497, 0.25, 0.4487], ["S", "8d", 0.0949, 0.0366, 0.6597]], "relaxed_in": "r²SCAN", "starting_structure": "a calculated one from the Materials Project"}, "ground_state": {"method": "r²SCAN", "program": "dft", "energy_above_hull_meV_per_atom": 0, "magnetic_order": "none"}, "notes_on_the_results": {"notes": ["Every transition is moved up by 0.49 eV, which makes the least direct gap 2.06 eV, as in HSE06. That is also its band gap.", "The transition across r²SCAN's least direct gap, at Γ, is weak: its Kane energy 2|p|²/m is 0.08 eV, as a mean over polarisations (0.00 along a, 0.00 along b and 0.25 along c). The first transition at that point whose mean Kane energy is 1 eV or more lies 1.07 eV higher.", "Direct absorption that is under 1 per μm, but can still matter in a thick piece, begins at the least direct gap of 2.06 eV.", "Some polarisation reaches 1 per μm at 2.43 eV, and at 2.71 eV all of them do, a spread of 0.29 eV. By axis, it is first reached at 2.60 eV along a, 2.43 eV along b and 2.71 eV along c. In between, the strongest absorption falls back to 1.2 per μm, at 2.65 eV.", "Up to 9 eV, the mean ε₂, smoothed, has a peak of 13 at 5.4 eV.", "Light of 589 nm lies above the direct gap, so the index there is the real part of a complex one, which we haven't tested and which can change fast with the wavelength. The mean index rises by 0.2507 from 656 to 486 nm, for an Abbe number of 8.2, which doesn't count, since the crystal absorbs at or near those wavelengths.", "Sunlight (AM1.5G) offers 13.3 mA/cm² above the band gap of 2.06 eV, of which a film 500 nm thick on a mirror, with no reflection at its front, absorbs 6.6. With only the radiative loss of a perfect absorber with that gap, a film's efficiency would be 10.6%."]}, "run_times": {"this_property": ["HSE06 single point with band energies (32 atoms, 18 k-points, bands at 2 k-points): 27 s on 32 vCPUs (AMD EPYC).", "r²SCAN single point with independent-particle optics (32 atoms, 24 k-points, 185 empty bands): 7.2 min on 16 vCPUs (AMD EPYC).", "r²SCAN single point with independent-particle optics (32 atoms, 24 k-points, 1 k-point for the optics, 111 empty bands): 30 s on 4 vCPUs (AMD EPYC).", "Together these used 2.2 vCPU-hours."]}}